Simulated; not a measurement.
{"formula": "Na2BeSe2", "space_group": "Ibam", "property": "spin–orbit splittings at the band edges", "method": {"name": "r²SCAN with spin–orbit coupling", "program": "dft", "known_error": "In our tests on 11 semiconductors with no atom heavier than tellurium, r²SCAN's split-off energies were typically 5% under the measured ones (in Carrier and Wei, arXiv:cond-mat/0403409), while its gaps are usually too narrow, and its spin splittings have had only one test against measurement (Sakano et al., arXiv:1205.3005)."}, "notes": ["The bands, and so the gap, were made self-consistent with spin–orbit coupling, with no atom moved.", "The crystal has an inversion, which with time reversal keeps every level twofold, so no band's spins are split.", "Coordinates of k are in the reciprocal axes of the conventional cell.", "The remaining notes are on the crystal's structure and ground state.", "The gap in r²SCAN is typically 20 to 30% too narrow, by our tests."], "values": {"r²SCAN_gap_without_the_coupling_eV": 3.51, "r²SCAN_gap_with_the_coupling_eV": 3.51, "valence_top_at": "near k = (0.56, 0, 0)", "conduction_bottom_at": "Γ", "valence_spin_splitting_meV": 0, "valence_spin_splitting_coefficient_α_eV_Å": 0, "conduction_spin_splitting_meV": 0, "conduction_spin_splitting_coefficient_α_eV_Å": 0}, "structure": {"cell": {"a": 6.21, "b": 11.691, "c": 5.802}, "sites": [["Na", "8j", 0.1722, 0.3577, 0], ["Be", "4a", 0, 0, 0.25], ["Se", "8j", 0.1962, 0.1073, 0]], "relaxed_in": "r²SCAN", "starting_structure": "a calculated one, made by putting other elements into a structure from the Materials Project or the Crystallography Open Database and relaxing it with the learned potential PET-OMat"}, "ground_state": {"method": "r²SCAN", "program": "dft", "energy_above_hull_meV_per_atom": 0, "magnetic_order": "none"}, "notes_on_the_results": {"notes": ["Without the coupling, neither edge is a threefold level that lies clear of the other bands, so no split-off energy is given."]}, "run_times": {"this_property": ["r²SCAN+SOC single point with band energies (10 atoms, 48 k-points, with a search for the band edges over many further k-points): 11 s on 16 vCPUs (Intel Xeon)."]}}